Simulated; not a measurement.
{"formula": "USe2Cl2", "space_group": "C2/m", "property": "electric field gradients and quadrupole couplings", "method": {"name": "r²SCAN+rVV10", "program": "dft", "known_error": "In our tests on 74 crystals, none a known magnet or with a U, 83 quadrupole couplings lay typically 10% from the measured ones, but small ones can be far off, and in four salts with nearly degenerate d orbitals Fe's Mössbauer splittings were mostly 1.6 to 3 times too large."}, "notes": ["The gradients are for atoms at rest. Vzz is the tensor's principal value of largest size. A coupling is the size of eQVzz/h, for the isotope's tabulated quadrupole moment Q (Stone, IAEA, INDC(NDS)-0833, 2021). A site's number counts its element's sites in the structure's order.", "Spin–orbit coupling is left out, which can move the gradients at and beside U. In our tests it moved some heavy elements' by next to nothing, and Bi's in Bi₂Se₃ by over half.", "The gradients are those of the magnetic state, whose order, uneven filling of the orbitals or slight distortion can give a site a gradient or an asymmetry that the structure's symmetry forbids. Where it makes a site's atoms differ, the largest is given. An NQR line leaves out the hyperfine field of that order, which would split it.", "The remaining notes are on the crystal's structure and ground state.", "A partly filled 5f shell has several states in r²SCAN, and a calculation can end in one that is up to 0.1 eV per atom above the lowest, with another gap and another ranking of the magnetic orders.", "The ground state's moments on uranium are the spins alone, without the orbital moments that spin–orbit coupling brings. The real moments on uranium, and their order, may be quite different, or they may vanish.", "r²SCAN puts the filled 5f levels of uranium too high and the empty ones too low, so the real gap may be much wider than r²SCAN's, as it was by 1.5 to 2 eV in our tests of three dioxides.", "r²SCAN+rVV10 can choose the wrong magnetic order, or give one to a crystal that really has none."], "caution": "Some of these results are doubtful; see the notes after them.", "values": {"sites": {"U": {"Vzz_1e21_V_per_m2": null}, "Se1": {"Vzz_1e21_V_per_m2": 50.8, "asymmetry": 0.13}, "Se2": {"Vzz_1e21_V_per_m2": 51.0, "asymmetry": 0.13}, "Cl": {"Vzz_1e21_V_per_m2": -4.42, "asymmetry": 0.9, "Vzz_axis": "at 89° to its shortest bond (to U)", "isotope": "35Cl", "quadrupole_coupling_size_MHz": 8.72, "highest_NQR_line_MHz": 4.91}}}, "structure": {"cell": {"a": 6.82, "b": 13.014, "c": 6.811, "beta": 112.08}, "sites": [["U", "4g", 0, 0.1487, 0], ["Se", "4i", 0.1419, 0, 0.3467], ["Se", "4i", 0.3461, 0, 0.1377], ["Cl", "8j", 0.2751, 0.2895, 0.2469]], "relaxed_in": "r²SCAN+rVV10", "starting_structure": "a calculated one from the Open Quantum Materials Database"}, "ground_state": {"method": "r²SCAN+rVV10", "program": "dft", "energy_above_hull_meV_per_atom": 0, "magnetic_order": "antiferromagnetic"}, "notes_on_the_results": {"notes": ["In 10²¹ V/m², Vzz comes out as −12.0 (asymmetry 0.51) at U. That isn't given as a value, since the f shell may be partly filled, and this calculation can't be relied on for which of its orbitals are filled.", "By Löwdin's projections, Cl's p orbital along the axis of Vzz holds 1.83 electrons, and the two across it 1.74 each on average. These counts move charge from anions to cations, so they compare only between sites with like neighbours, and to about 0.03 electron. In our tests an imbalance of under 0.2 electron followed the gradient poorly.", "Where the asymmetry is near 1, Vzz's sign and axis say little."]}, "run_times": {"this_property": ["r²SCAN+rVV10 single point with electric field gradients (20 atoms, 80 k-points, spin-polarised): 2.3 min on 16 vCPUs (Intel Xeon).", "r²SCAN+rVV10 single point (20 atoms, 80 k-points, spin-polarised): 80 s on 16 vCPUs (AMD EPYC).", "Together these used 59 vCPU-minutes."]}}